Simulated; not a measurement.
{"formula": "CoPdF6", "space_group": "R-3", "property": "orbital make-up of the electronic states", "method": {"name": "r²SCAN+U (U = 2.3 eV on Co), with Löwdin's projections of the states", "program": "our DFT code", "known_error": "In our tests on eleven compounds of Cr to Ni, VASP's U, which acts on other orbitals than our DFT code's, gave the d states 1 to 9 points more of the valence edge, in one made the lowest empty state another band's, and moved the d states' centre up by up to 0.4 eV and the anion's p down by up to 0.6 in the five where those were compared, while another choice of orbitals often changes a share by 10 to 60% of itself."}, "notes": ["Our DFT code projects the states on free atoms' orbitals, made orthogonal by Löwdin's method, and our own script averages over energy, so counts and shares are approximate.", "A shell's centre is the mean energy of the middle 80% of its filled states, over all its element's atoms, and its marks are the means around their 10% and 90% points. Its count includes its share of the bonds, so a formally empty shell has one too.", "What a shell has below the lowest energy that is counted, as in the 2s bands of N, O and F, is left out, so its count can be short.", "Energies are from the valence-band top, and states are counted down to −12 eV. A shell may have gaps between its marks, so its centre is a mean and needn't be a level. Weight in a distant band can pull a mark far out, and the centre too.", "The U lowers the filled states of the shell that it acts on and raises the empty ones, so these figures depend on its size.", "The shares of the highest filled and the lowest empty state are means over any states that are degenerate with them. Those within 0.3 eV can differ, since a flatter band nearby can outweigh that state.", "The rest of the states lies in shells that aren't named, such as most elements' outer s, or in no orbital, as between the atoms. Most metals' empty p shells aren't projected on, so their neighbours' counts and shares take in part of that weight.", "The remaining notes are on the crystal's structure and ground state.", "In our tests on five chlorides and bromides, the gap in r²SCAN with a U was up to 1.5 eV too narrow. We have tested no fluoride, whose gap may be several eV too narrow.", "r²SCAN+U can choose the wrong magnetic order, or give one to a crystal that really has none."], "caution": "The crystal's structure or ground state is in some doubt; see the notes after the results.", "values": {"filled_shells": {"Co 3d": {"electrons_per_atom": 7.0, "centre_eV": -2.35, "lower_mark_eV": -5.5, "upper_mark_eV": -0.1}, "Pd 4d": {"electrons_per_atom": 7.6, "centre_eV": -3.92, "lower_mark_eV": -6.9, "upper_mark_eV": -1.0}, "F 2p": {"electrons_per_atom": 5.6, "centre_eV": -3.7, "lower_mark_eV": -6.2, "upper_mark_eV": -1.6}}, "shares_within_0.3_eV_of_the_valence_band_top_percent": {"Co 3d": 79, "F 2p": 16, "Pd 4d": 5, "the rest": 1}, "shares_within_0.3_eV_of_the_conduction_band_bottom_percent": {"Pd 4d": 51, "F 2p": 40, "Co 3d": 3, "the rest": 6}, "shares_of_the_highest_filled_state_percent": {"Co 3d": 81, "F 2p": 17, "Pd 4d": 2}, "shares_of_the_lowest_empty_state_percent": {"Pd 4d": 53, "F 2p": 39, "the rest": 8}, "other_spins_edge_below_the_valence_band_top_eV": 0.62, "other_spins_edge_above_the_conduction_band_bottom_eV": 0.03, "top_and_bottom_have_opposite_spins": true}, "structure": {"cell": {"a": 4.966, "c": 13.575}, "sites": [["Co", "3a", 0, 0, 0], ["Pd", "3b", 0, 0, 0.5], ["F", "18f", 0.0077, 0.3573, 0.2486]], "relaxed_in": "r²SCAN+U (U = 2.3 eV on Co)", "starting_structure": "a calculated one from the Alexandria database"}, "ground_state": {"method": "r²SCAN+U", "program": "our DFT code", "energy_above_hull_meV_per_atom": 0, "magnetic_order": "ferromagnetic"}, "notes_on_the_results": {"notes": ["The remaining notes are on the crystal's structure and ground state.", "The electrons with a U may settle in several states, and this is the lowest that a search found in this cell."]}, "run_times": {"this_property": ["Our DFT code, r²SCAN+U single point with density of states (8 atoms, 6×6×6 k-mesh, 14×14×14 k-mesh for the density of states, spin-polarised): 25 s on 16 vCPUs (AMD EPYC)."]}}